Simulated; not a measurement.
{"formula": "Sr5Bi3F", "space_group": "I4/mcm", "property": "lattice thermal conductivity", "of": {"temperature_K": 300}, "method": {"name": "the phonons' Boltzmann equation with three-phonon, four-phonon and isotope scattering, and wave-like tunnelling between branches, on forces from r²SCAN+rVV10", "program": "The DFT code, phono3py 4.13 and FourPhonon 1.3, with our own scripts for the force constants", "known_error": "In our test of r²SCAN near 300 K on 44 crystals that are bonded in three dimensions, it lay typically 13% above single crystals' measured values and 50% above polycrystals', and one in ten was off by a factor of 2."}, "notes": ["The crystal is taken as perfectly ordered, and any mixing of its elements on one kind of site, as in a solid solution, would usually lower the conductivity, and greatly if their masses differ widely.", "The conductivity is a mean over directions, for the perfect lattice as it is at 0 K, whether or not that survives to this temperature.", "The force constants were fitted to the forces in 66 randomly displaced supercells, with Born charges found by perturbation theory with r²SCAN.", "The strongest bonds set the cubic forces' share, which says little of a loosely held atom.", "The carriers' medians are weighted by the heat that each mode carries, and that of the free path needn't be the product of the other two. These medians follow whichever modes still carry the heat, so more scattering can raise them.", "Branches are counted from the lowest at each wavevector.", "The phonons' mesh has 490 wavevectors, and a listed mode's share of the heat is that of all its equivalent wavevectors together. The modes nearest Γ also stand for the longer waves that the mesh misses, so their shares, and those of the lowest frequencies, depend on the mesh.", "Tunnelling between branches is in the conductivity, and is left out of the shares of the heat and of the medians.", "An element's sites are numbered in the order in which the structure lists them.", "Wavevectors q are in the reciprocal axes of the conventional cell.", "The vibrations are calculated without spin–orbit coupling, which can shift them with such heavy atoms.", "The remaining notes are on the crystal's structure and ground state.", "Without spin–orbit coupling, the gap in r²SCAN+rVV10 of a compound of Pb, Bi or Po can be far wider than the real one, as it is in PbTe and Bi₂Te₃.", "With spin–orbit coupling a gap in r²SCAN+rVV10 is usually too narrow, so it needn't be nearer the real one than the gap without."], "structure": {"cell": {"a": 9.078, "c": 14.72}, "sites": [["Sr", "4c", 0, 0, 0], ["Sr", "16l", 0.1485, 0.6485, 0.1421], ["Bi", "4a", 0, 0, 0.25], ["Bi", "8h", 0.3449, 0.8449, 0], ["F", "4b", 0, 0.5, 0.25]], "relaxed_in": "r²SCAN+rVV10", "starting_structure": "a guess, made by putting other elements into another crystal's structure, and relaxing or resizing it with learned potentials"}, "values": {"conductivity_W_per_m_K": 0.73, "conductivity_by_axis_W_per_m_K": {"a": 0.7, "b": 0.7, "c": 0.78}, "isotopically_pure_conductivity_W_per_m_K": 0.73, "conductivity_in_100_nm_grains_W_per_m_K": 0.62, "conductivity_by_axis_within_one_100_nm_grain_W_per_m_K": {"a": 0.59, "b": 0.59, "c": 0.67}, "frequency_below_which_heat_is_carried_in_100_nm_grains_cm-1": {"50%": 36, "90%": 111}, "percent_of_heat_by_the_lowest_three_branches_in_100_nm_grains": 52, "lattice_thermal_diffusivity_mm2_per_s": 0.61, "isochoric_heat_capacity_MJ_per_m3_K": 1.2, "heat_carriers": {"median_free_path_nm": 11, "median_speed_km_per_s": 1.6, "median_lifetime_ps": 7.0, "percent_of_heat_capacity_that_carries_half_the_heat": 1.1}, "frequency_below_which_heat_is_carried_cm-1": {"50%": 29, "90%": 102}, "percent_of_heat_by_frequency_cm-1": {"0 to 20": 28, "20 to 40": 34, "40 to 60": 11, "60 to 80": 10, "80 to 100": 6, "100 to 120": 5, "120 to 140": 4, "over 140": 2}, "percent_of_heat_by_branch": {"1": 17, "2": 20, "3": 24, "4": 5, "5": 2, "6": 1, "7 to 54": 32}, "modes_that_carry_the_most_heat": [{"branch": 3, "at": "q = (1/7, 0, 0)", "equivalent_wavevectors": 4, "frequency_cm-1": 17, "speed_km_per_s": 3.1, "lifetime_ps": 27, "percent_of_heat": 4.8}, {"branch": 2, "at": "q = (1/7, 0, 0)", "equivalent_wavevectors": 4, "frequency_cm-1": 12, "speed_km_per_s": 2.2, "lifetime_ps": 52, "percent_of_heat": 4.7}, {"branch": 3, "at": "q = (0, 0, 1/5)", "equivalent_wavevectors": 2, "frequency_cm-1": 14, "speed_km_per_s": 3.0, "lifetime_ps": 53, "percent_of_heat": 3.6}, {"branch": 3, "at": "q = (1/7, 0, 1/5)", "equivalent_wavevectors": 8, "frequency_cm-1": 22, "speed_km_per_s": 3.0, "lifetime_ps": 12, "percent_of_heat": 3.0}, {"branch": 3, "at": "q = (1/7, 1/7, 0)", "equivalent_wavevectors": 4, "frequency_cm-1": 25, "speed_km_per_s": 3.1, "lifetime_ps": 18, "percent_of_heat": 2.6}, {"branch": 1, "at": "q = (1/7, 0, 1/5)", "equivalent_wavevectors": 8, "frequency_cm-1": 12, "speed_km_per_s": 1.6, "lifetime_ps": 33, "percent_of_heat": 2.6}, {"branch": 2, "at": "q = (1/7, 0, 1/5)", "equivalent_wavevectors": 8, "frequency_cm-1": 15, "speed_km_per_s": 2.1, "lifetime_ps": 19, "percent_of_heat": 2.4}, {"branch": 3, "at": "q = (1/7, 1/7, 1/5)", "equivalent_wavevectors": 8, "frequency_cm-1": 28, "speed_km_per_s": 2.8, "lifetime_ps": 8.6, "percent_of_heat": 1.8}], "heat_capacity_weighted_anharmonic_linewidth_percent_of_frequency": 2.8, "cubic_forces_at_classical_thermal_displacements_percent_of_harmonic": 19, "four_phonon_percent_of_heat_carrying_phonons_scattering": 14, "tunnelling_percent_of_conductivity": 19}, "ground_state": {"method": "r²SCAN+rVV10", "program": "dft", "energy_above_hull_meV_per_atom": 0, "magnetic_order": "none"}, "notes_on_the_results": {"notes": ["The conductivity would be 14% higher without four-phonon scattering, and unchanged in the relaxation-time approximation.", "Our own correction for the longest sound waves, which phono3py's mesh samples poorly, gives 10% of the conductivity.", "The grains' walls are taken to scatter every phonon. The conductivity in grains includes 0.14 W/(m K) of tunnelling, which was calculated again with the walls' scattering added to the modes' widths. The values by axis within one grain include tunnelling.", "Tunnelling isn't calculated again for the mean values without four-phonon scattering and with one isotope of each element, but is held at 0.14 W/(m K).", "By the fitted force constants, the lowest optical mode at Γ is 36 cm⁻¹, with 72% of its kinetic energy on Bi (48% on Bi2 and 24% on Bi1) and 26% on Sr (26% on Sr2); and the lowest mode of the waves that double the cell, at the zone-boundary point q = (0, 0, 1), is 28 cm⁻¹, with 83% of its kinetic energy on Sr (48% on Sr2 and 35% on Sr1) and 17% on Bi (17% on Bi1). Under 40 cm⁻¹ the fit can be off by tens of cm⁻¹, and can hide a weak instability. A mode can be low because its atoms are heavy, so these shares needn't show which atom is held most loosely.", "A separate calculation of its harmonic spectrum, by frozen waves, found no imaginary mode at its own wavevectors."]}, "run_times": {"this_property": ["Drawing of randomly displaced supercells: 1 s on 4 vCPUs (AMD EPYC).", "r²SCAN+rVV10 single point, 70 runs: from 23 s (54 atoms, 9 k-points) to 3.3 min (90 atoms, 24 k-points) on 16 vCPUs, summing to 84 min.", "r²SCAN DFPT permittivity and Born charges with their ground state (18 atoms, 75 k-points, further k-points of its own for the field's response): 3.0 min on 16 vCPUs (Intel Xeon).", "phono3py and FourPhonon, phonon Boltzmann transport with three-phonon scattering and randomly sampled four-phonon processes, after a fit of force constants to given forces (18 atoms, 490 three-phonon q-points): 3.2 min on 16 vCPUs (AMD EPYC).", "Together these used 24 vCPU-hours."]}}